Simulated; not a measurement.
{"formula": "BaIn2Ga2", "space_group": "I4/mmm", "property": "plasma frequency and Fermi velocity", "method": {"name": "r²SCAN", "program": "The DFT code and BoltzTraP2 26.3.1", "known_error": "In our tests on 28 metals, its plasma frequencies missed the measured ones by 13% in the median and were mostly too high, most of all in the magnets Fe and FeSn, at 1.7 and 2.6 times the measured."}, "notes": ["BoltzTraP2 interpolated the bands from 16422 irreducible k-points. The sums over the Fermi surface are at 300 K, without spin–orbit coupling. The plasma frequency is Drude's, unscreened. All electrons are taken to have one mean free path λ, which isn't calculated. Correlations that make electrons heavier are left out."], "structure": {"cell": {"a": 4.785, "c": 11.318}, "sites": [["Ba", "2a", 0, 0, 0], ["In", "4d", 0, 0.5, 0.25], ["Ga", "4e", 0, 0, 0.3875]], "relaxed_in": "r²SCAN", "starting_structure": "a calculated one from the Alexandria database"}, "values": {"plasma_frequency_eV": 3.91, "rms_fermi_velocity_1e5_m_per_s": 8.81, "resistivity_times_mean_free_path_1e-16_ohm_m2": 29.9, "lowest_plasma_frequency_eV": 2.83, "highest_plasma_frequency_eV": 4.35, "resistivity_times_mean_free_path_along_best_axis_1e-16_ohm_m2": 24.8, "resistivity_times_mean_free_path_along_worst_axis_1e-16_ohm_m2": 50.8}, "ground_state": {"method": "r²SCAN", "program": "dft", "energy_above_hull_meV_per_atom": 1, "magnetic_order": "none"}, "notes_on_the_results": {"notes": ["The plasma frequency is 4.35 eV in the ab plane and 2.83 along c, with a root mean square of 3.91. On their own k-mesh, these sums have 0.20 states per eV and atom at the Fermi level.", "The resistivity times λ is 24.8 × 10⁻¹⁶ Ω m² in the ab plane and 50.8 along c, with a harmonic mean of 29.9."]}, "run_times": {"this_property": ["r²SCAN single point with band energies, 8 runs (5 atoms, 400 k-points): from 14 s (bands at 65 k-points) to 31 s (bands at 320 k-points) on 4 vCPUs (AMD EPYC), summing to 3.0 min.", "r²SCAN single point with band energies, 10 runs (5 atoms, 400 k-points): from 8 s (bands at 387 k-points) to 28 s (bands at 3,451 k-points) on 16 vCPUs (AMD EPYC), summing to 3.5 min.", "BoltzTraP2, band interpolation and Boltzmann transport, 5 runs (5 atoms, 4 bands): from 8 s (153 irreducible k-points) to 56 s (2,616 irreducible k-points) on 4 vCPUs (AMD EPYC), summing to 96 s.", "BoltzTraP2, band interpolation and Boltzmann transport, 2 runs (5 atoms, 4 bands): 3.7 min (6,902 irreducible k-points) and 12 min (16,422 irreducible k-points) on 32 vCPUs (AMD EPYC).", "Together these used 9.5 vCPU-hours."]}}